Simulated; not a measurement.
{"formula": "Sc6ZnGa5", "space_group": "Cmmm", "property": "relaxed structure and formation energy", "method": {"name": "r²SCAN", "program": "dft", "known_error": "On alloys and other crystals with few anions or none in our tests, it missed measured formation enthalpies by 0.05 eV per atom and volumes by 1.5% on average. Its competing phases and elements may have used any of our builds. Put on one zero, their energies agreed within 0.13 meV per atom in nine of ten, but about one magnetic run in fifty ended in another state."}, "notes": ["A learned potential took the relaxation's first steps, and DFT finished it. No distortion of lower symmetry was looked for, except any that an order of spins or orbitals brings, so the crystal may be unstable against one.", "The hull is built from a list of measured and predicted phases of these elements, in the same method. Most of those were relaxed by a learned potential and then loosely by DFT, which in a few left the potential's cell as it was.", "In our tests the cohesive energies of 22 transition metals missed by 0.4 eV per atom on average, and a compound carries its elements' errors in proportion.", "The states at the Fermi level are averaged over about 0.1 eV.", "A label such as Sc1 counts that element's sites, in the structure's order.", "The formation energy is relative to hcp Sc (ferromagnetic in r²SCAN, unlike the real metal; the moments lower that metal by about 40 meV per Sc atom), hcp Zn and α-Ga.", "Our list of phases has no other structure of this formula, so none was compared."], "values": {"formation_energy_eV_per_atom": -0.615, "energy_above_hull_meV_per_atom": 35, "cohesive_energy_eV_per_atom": 3.93, "band_gap_eV": 0.0, "states_at_fermi_level_per_eV_per_atom": 0.4, "unenhanced_sommerfeld_coefficient_mJ_per_K2_per_mol_of_atoms": 0.95, "density_g_per_cm3": 5.1, "volume_Å3_per_atom": 18.55, "magnetic_order": "none", "dimensions_of_bonding": 3, "is_polar": false, "nearest_neighbours_Å": {"Sc–Ga": 2.85, "Sc–Zn": 2.89}, "neighbours": {"Sc1": "6 Ga (2 at 2.85, 2 at 2.88 and 2 at 2.89 Å), 2 Zn at 2.89 Å and 6 Sc (1 at 3.31 and 5 at 3.34 Å)", "Sc2": "7 Ga at 2.88 to 2.93 Å, 1 Zn at 2.89 Å and 6 Sc at 3.31 to 3.35 Å", "Zn": "8 Sc at 2.89 Å and 6 Ga (4 at 3.30 and 2 at 3.33 Å)", "Ga1": "8 Sc (4 at 2.88 and 4 at 2.90 Å), 2 Zn at 3.33 Å and 4 Ga at 3.34 Å", "Ga2": "8 Sc (2 at 2.85, 4 at 2.88 and 2 at 2.93 Å), 2 Zn at 3.30 Å and 4 Ga (2 at 3.33 and 2 at 3.42 Å)", "Ga3": "8 Sc at 2.89 Å and 6 Ga (2 at 3.33 and 4 at 3.34 Å)"}, "lowest_mixture_of_other_formulas": [{"formula": "Sc3Ga2", "space_group": "I4/mcm", "share_of_atoms": 0.417, "formation_energy_eV_per_atom": -0.643, "structure_is_from": "the Materials Project"}, {"formula": "ScGa", "space_group": "Cmcm", "share_of_atoms": 0.333, "formation_energy_eV_per_atom": -0.683, "structure_is_from": "the Materials Project"}, {"formula": "ScZnGa", "space_group": "P6_3mc", "share_of_atoms": 0.25, "formation_energy_eV_per_atom": -0.617, "structure_is_from": "our own calculations"}], "energy_above_that_mixture_meV_per_atom": 35}, "structure": {"cell": {"a": 4.72, "b": 14.178, "c": 6.65}, "sites": [["Sc", "4k", 0, 0, 0.2509], ["Sc", "8n", 0, 0.3329, 0.2485], ["Zn", "2b", 0.5, 0, 0], ["Ga", "2c", 0.5, 0, 0.5], ["Ga", "4i", 0, 0.1626, 0], ["Ga", "4j", 0, 0.1666, 0.5]], "relaxed_in": "r²SCAN", "before_relaxation": {"source": "a calculated one from the Alexandria database", "space_group": "Cmmm", "cell": {"a": 4.756, "b": 14.294, "c": 6.643}, "sites": [["Sc", "4k", 0, 0, 0.2507], ["Sc", "8n", 0, 0.333, 0.2487], ["Zn", "2b", 0.5, 0, 0], ["Ga", "2c", 0.5, 0, 0.5], ["Ga", "4i", 0, 0.163, 0], ["Ga", "4j", 0, 0.1666, 0.5]]}}, "notes_on_the_results": {"notes": ["The relaxed crystal is itself among the listed phases, one from Alexandria.", "No lower state came from starting with parallel or opposed spins."]}, "run_times": {"relaxation_and_ground_state": ["The learned potential PET-MAD, first guess at the structure, which DFT may not use (12 atoms): 13 s on 4 vCPUs (AMD EPYC).", "r²SCAN single point, 10 runs (12 atoms): from 11 s (160 k-points, light settings) to 39 s (144 k-points, spin-polarised, light settings) on 4 vCPUs (AMD EPYC), summing to 3.8 min.", "r²SCAN single point, 3 runs (spin-polarised, light settings): from 13 s (24 atoms, 80 k-points) to 15 s (12 atoms, 144 k-points) on 16 vCPUs (AMD EPYC), summing to 42 s.", "r²SCAN relaxation (12 atoms, 162 k-points, 5 steps): 12 s on 16 vCPUs (AMD EPYC).", "r²SCAN single point with band energies (12 atoms, 192 k-points, bands at 190 k-points): 13 s on 16 vCPUs (AMD EPYC).", "Together these used 34 vCPU-minutes."]}}